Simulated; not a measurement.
{"formula": "K2Ag2NpTe4", "space_group": "C2/m", "property": "magnetic ground state among collinear orders", "method": {"name": "r²SCAN+rVV10", "program": "dft", "known_error": "On compounds of Ce, Yb and the actinides in our tests, it told rightly whether a magnet has a net moment or is an antiferromagnet in 29 of 41, and gave moments to 30 of 43 that have no magnetic order."}, "notes": ["The moments are spins alone, and a site's is that within a sphere whose radius is about 0.4 of its atom's shortest bond.", "A label such as Te1 counts that element's sites, in the structure's order.", "The values with spin–orbit coupling rest on a further run, with no atom moved and the spins started along c. All the others leave it out. A small change in an actinide's spin doesn't show that the coupling matters little.", "A partly filled 5f shell has several states in r²SCAN, and a calculation can end in one that is up to 0.1 eV per atom above the lowest, with another gap and another ranking of the magnetic orders.", "The moments on neptunium are the spins alone, without the orbital moment, which opposes the spin and is usually as large or larger. The real moments on neptunium, and their order, may be quite different, or they may vanish.", "The fillings of the 5f orbitals in these states weren't compared, so some of the difference between them may not be a coupling of the spins."], "caution": "Some of these results are doubtful; see the notes after them.", "structure": {"cell": {"a": 16.156, "b": 4.454, "c": 8.398, "beta": 110.59}, "sites": [["K", "4i", 0.1332, 0, 0.5735], ["Ag", "4i", 0.3149, 0, 0.0118], ["Np", "2a", 0, 0, 0], ["Te", "4i", 0.1982, 0, 0.2056], ["Te", "4i", 0.488, 0, 0.2465]], "relaxed_in": "r²SCAN+rVV10", "starting_structure": "a calculated one from the Alexandria database"}, "values": {"magnetic_order": "antiferromagnetic", "kind_of_order_is_decided_in_this_method": true, "net_moment_μB_per_formula_unit": 0.0, "site_moments_μB": {"Np": [3.36, -3.36], "Te1": [0.06, -0.06]}, "with_spin_orbit": {"sizes_of_spin_moments_μB": {"Np": 3.17}}, "without_it_on_the_same_k_points": {"sizes_of_spin_moments_μB": {"Np": 3.36}}, "list_of_orders": [{"order": "the ground state's order (spins opposed in all of the Np–Np pairs at 4.44 Å, half at 8.33 Å and all at 8.43 Å)", "energy_meV_per_magnetic_atom": -78}, {"order": "spins opposed in all of the Np–Np pairs at 4.44 Å, half at 8.33 Å and none at 8.43 Å", "energy_meV_per_magnetic_atom": -76}, {"order": "spins opposed in none of the Np–Np pairs at 4.44 Å, all at 8.33 Å and none at 8.43 Å", "energy_meV_per_magnetic_atom": -6.1}, {"order": "spins opposed in none of the Np–Np pairs at 4.44 Å, all at 8.33 Å and all at 8.43 Å", "energy_meV_per_magnetic_atom": -5.6}, {"order": "parallel spins", "energy_meV_per_magnetic_atom": 0}]}, "ground_state": {"method": "r²SCAN+rVV10", "program": "dft", "energy_above_hull_meV_per_atom": 0}, "notes_on_the_results": {"notes": ["By their coarse meshes of k-points, the list's energies can be several meV off.", "Spins are opposed in all of the Np–Np pairs at 4.45 Å. The spins form alternating (1 1 −1) layers, 3.9 Å apart.", "This is the lowest state found from six collinear starts. The list's distances and energies, per Np, are from rougher runs with fewer k-points, on the structure relaxed from parallel spins. With the two compared states relaxed and with the full k-points, this state lies 82 meV per Np below parallel spins. The list leaves out further states, from +0.3 up.", "The ground state's band edges weren't searched for again with spin–orbit coupling, so its gap with that may be too wide.", "In r²SCAN+rVV10, a gap as narrow as this crystal's is often half the real one, or less."]}}